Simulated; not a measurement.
{"formula": "Pu(OH)2Br", "space_group": "P2_1/m", "property": "orbital make-up of the electronic states", "method": {"name": "r²SCAN+U (U = 1 eV on Pu), with Löwdin's projections of the states", "program": "dft", "known_error": "We haven't tested it with a U on an f shell, and without a U another choice of orbitals often changes a share by 10 to 60% of itself, and typically moves a centre by 0.1 eV, or by 0.3 for an early metal's d and 0.7 for a metal's p."}, "notes": ["The DFT code projects the states on free atoms' orbitals, made orthogonal by Löwdin's method, and our own script averages over energy, so counts and shares are approximate.", "A shell's centre is the mean energy of the middle 80% of its filled states, over all its element's atoms, and its marks are the means around their 10% and 90% points. Its count includes its share of the bonds, so a formally empty shell has one too.", "What a shell has below the lowest energy that is counted, as in the 2s bands of N, O and F, is left out, so its count can be short.", "Energies are from the valence-band top, and states are counted down to −12 eV. A shell may have gaps between its marks, so its centre is a mean and needn't be a level. Weight in a distant band can pull a mark far out, and the centre too.", "The U lowers the filled states of the shell that it acts on and raises the empty ones, so these figures depend on its size.", "In reality the 5f states of Pu are much changed by spin–orbit coupling and by correlation, which are left out, so their figures are only a rough guide.", "The shares of the highest filled and the lowest empty state are means over any states that are degenerate with them. Those within 0.3 eV can differ, since a flatter band nearby can outweigh that state.", "The rest of the states lies in shells that aren't named, such as most elements' outer s, or in no orbital, as between the atoms. Most metals' empty p shells aren't projected on, so their neighbours' counts and shares take in part of that weight.", "The d shell of Pu is wide enough to take in part of the neighbours' states, so its weight in the filled states can be too high.", "These states are calculated without spin–orbit coupling, which would split Br 4p.", "The remaining notes are on the crystal's structure and ground state.", "With spin–orbit coupling a gap in r²SCAN+U is usually too narrow, so it needn't be nearer the real one than the gap without.", "r²SCAN+U can choose the wrong magnetic order, or give one to a crystal that really has none."], "caution": "The crystal's structure or ground state is in some doubt; see the notes after the results.", "structure": {"cell": {"a": 6.277, "b": 3.952, "c": 7.114, "beta": 113.06}, "sites": [["Pu", "2e", 0.1875, 0.25, 0.3727], ["O", "2e", 0.0722, 0.25, 0.6578], ["O", "2e", 0.6053, 0.25, 0.4302], ["H", "2e", 0.1961, 0.25, 0.7923], ["H", "2e", 0.6121, 0.25, 0.2968], ["Br", "2e", 0.733, 0.25, 0.9432]], "relaxed_in": "r²SCAN+U (U = 1 eV on Pu)", "starting_structure": "a calculated one, made by putting other elements into a structure from the Materials Project or the Crystallography Open Database and relaxing it with the learned potential PET-OMat"}, "values": {"filled_shells": {"Pu 6d": {"electrons_per_atom": 1.2, "centre_eV": -4.53, "lower_mark_eV": -7.5, "upper_mark_eV": -2.7}, "Pu 5f": {"electrons_per_atom": 5.2, "centre_eV": -0.69, "lower_mark_eV": -2.3, "upper_mark_eV": -0.1}, "O 2p": {"electrons_per_atom": 4.9, "centre_eV": -4.71, "lower_mark_eV": -7.5, "upper_mark_eV": -2.8}, "H 1s": {"electrons_per_atom": 0.3, "centre_eV": -7.35, "lower_mark_eV": -7.8, "upper_mark_eV": -5.7}, "Br 4p": {"electrons_per_atom": 5.4, "centre_eV": -2.92, "lower_mark_eV": -4.2, "upper_mark_eV": -2.0}}, "shares_within_0.3_eV_of_the_valence_band_top_percent": {"Pu 5f": 93, "O 2p": 3, "Br 4p": 2, "Pu 6d": 1, "the rest": 1}, "shares_within_0.3_eV_of_the_conduction_band_bottom_percent": {"Pu 5f": 93, "Pu 6d": 3, "O 2p": 2, "Br 4p": 1, "the rest": 1}, "shares_of_the_highest_filled_state_percent": {"Pu 5f": 87, "Br 4p": 7, "O 2p": 3, "Pu 6d": 1, "the rest": 1}, "shares_of_the_lowest_empty_state_percent": {"Pu 5f": 92, "Pu 6d": 5, "O 2p": 1, "the rest": 2}}, "ground_state": {"method": "r²SCAN+U", "program": "dft", "energy_above_hull_meV_per_atom": 0, "magnetic_order": "antiferromagnetic"}, "notes_on_the_results": {"notes": ["The remaining notes are on the crystal's structure and ground state.", "The ground state's moments on plutonium are the spins alone, without the orbital moments that spin–orbit coupling brings. The real moments on plutonium, and their order, may be quite different, or they may vanish.", "The electrons with a U may settle in several states, and this is the lowest that a search found in this cell."]}, "run_times": {"this_property": ["r²SCAN+U single point with density of states (24 atoms, 84 k-points, 630-point k-mesh for the density of states, spin-polarised): 2.2 min on 16 vCPUs (Intel Xeon)."]}}